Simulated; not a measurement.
{"formula": "Hg5O4Cl2", "space_group": "Ibam", "property": "Bader charges", "method": {"name": "r²SCAN, with Bader's analysis of the density", "program": "our DFT code", "known_error": "In our tests on over 100 crystals, our DFT code's and VASP's mean charges of an element differed by 0.01 e in the median, and by about 0.3 e at most, in perchlorates, where our DFT code's match a calculation with all the electrons."}, "notes": ["Sites are numbered by element in the order of the structure's list, and are given only where an element's atoms differ by 0.05 e or more.", "A Bader charge is not an oxidation state: in a salt it's usually smaller, and in an alloy it also counts how the atoms share the space.", "Our own script averages the atoms' charges, and gives any maximum of the density on a bond between two like atoms of a non-metal or metalloid to those atoms.", "The values leave out spin–orbit coupling."], "structure": {"cell": {"a": 6.153, "b": 11.782, "c": 11.668}, "sites": [["Hg", "4a", 0, 0, 0.25], ["Hg", "8g", 0, 0.3431, 0.25], ["Hg", "8j", 0.2135, 0.1418, 0], ["O", "16k", 0.2003, 0.1458, 0.1767], ["Cl", "8j", 0.2307, 0.3933, 0]], "relaxed_in": "r²SCAN", "starting_structure": "a measured one from the Crystallography Open Database"}, "values": {"mean_charges_e": {"Hg": 1.0, "O": -0.93, "Cl": -0.64}, "charges_of_unlike_sites_e": {"Hg1": 1.06, "Hg2": 1.0, "Hg3": 0.98}, "mean_basin_volumes_Å3": {"Hg": 21.3, "O": 12.7, "Cl": 27.1}}, "ground_state": {"method": "r²SCAN", "program": "our DFT code", "energy_above_hull_meV_per_atom": 0, "magnetic_order": "none"}, "notes_on_the_results": {"notes": ["The remaining notes are on the crystal's structure and ground state.", "At its size, the gap in r²SCAN is typically 20 to 40% too narrow, by our tests, and can be under half the real one."]}, "run_times": {"this_property": ["Our DFT code, r²SCAN single point with Bader charges (22 atoms, 96 k-points): 46 s on 4 vCPUs (AMD EPYC)."]}}